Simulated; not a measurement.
{"formula": "AgMg2GaTe4", "space_group": "I-42m", "property": "point defect", "of": {"defect": "Mg vacancy"}, "method": {"name": "r²SCAN+rVV10 supercell at one k-point, searched from several starting structures in PBEsol, corrected for its size, and set against HSE06's band edges", "program": "VASP 6.6.1, with our DFT code for the band edges and the permittivity, and pydefect 0.10.1 for the correction", "known_error": "This sort of defect wasn't checked systematically, but donors' levels deeper than 0.1 eV were 0.4 eV from measured ones on average, and anion vacancies' 0.6 eV, and localised holes were up to 0.8 eV too deep; formation energies were 0.5 eV off for Schottky and Frenkel pairs, nearly all in halides, and a like calculation of neutral oxygen vacancies was 0.8 eV off."}, "notes": ["Charges from +4 to −2 were calculated, in a supercell of 48 atoms whose images lie 11.9 Å apart. There, at one mean-value k-point, away from Γ, VASP relaxed 29 defect structures with PBEsol, and then, with r²SCAN+rVV10, the best at each charge that the defect held. A relaxation stops, often at its first step in the second functional, once it is predicted to gain under 4 meV more in the first or 8 meV in the second, and that gain is counted. One that runs out of steps may have up to 50 meV left. The size correction (after Kumagai and Oba) uses a static permittivity of 8.9.", "At a charge of 0 or above, the vacancy's holes can bond the anions around it in many ways. So further starting structures brought those anions together, or moved one towards the empty site. The most promising new structures, if any, were also relaxed in r²SCAN+rVV10, and count where it finds them clearly lower. A still lower one isn't ruled out.", "The remaining notes are on the crystal's structure and ground state.", "r²SCAN+rVV10 puts Cu's and Ag's filled d levels too high, so such a compound's gap is typically 0.6 to 1.1 eV too narrow, and can close.", "With spin–orbit coupling a gap in r²SCAN+rVV10 is usually too narrow, so it needn't be nearer the real one than the gap without."], "caution": "Some of these results are doubtful; see the notes after them.", "structure": {"cell": {"a": 6.403, "c": 12.398}, "sites": [["Ag", "2a", 0, 0, 0], ["Mg", "4d", 0, 0.5, 0.25], ["Ga", "2b", 0, 0, 0.5], ["Te", "8i", 0.2383, 0.2383, 0.3792]], "relaxed_in": "r²SCAN+rVV10", "starting_structure": "a calculated one from the Alexandria database"}, "values": {"host_band_gap_eV": 2.18, "stable_charges": [0, -1, -2], "further_charges_may_be_stable": true, "transition_levels": [{"charges": "0/-1", "above_valence_band_eV": null, "below_conduction_band_eV": null}, {"charges": "-1/-2", "above_valence_band_eV": 0.94, "below_conduction_band_eV": 1.23, "kind": "hole localised at the defect"}], "formation_energy_with_fermi_level_at_valence_band_top_eV": {"+2": 1.95, "0": null, "-1": 2.16, "-2": 3.1}, "formation_energy_with_fermi_level_in_mid_gap_eV": 0.92, "growth_for_these_energies": {"favours_the_defect": "most", "chemical_potentials_from_elements_at_0_K_eV": {"Mg": -1.97}, "in_equilibrium_with": ["the phases into which the crystal would decompose, in its place", "solid MgTe from the Materials Project", "solid MgTe₂ from the Materials Project"]}, "opposite_growth": {"chemical_potentials_from_elements_at_0_K_eV": {"Mg": -1.69}, "in_equilibrium_with": ["the phases into which the crystal would decompose, in its place", "elemental Ag", "solid MgTe from the Materials Project", "solid AgGaTe₂ from the Materials Project", "solid GaTe from the Materials Project"], "adds_to_formation_energy_eV": 0.28}, "unpaired_electrons": {"-1": 1, "-2": 0}}, "ground_state": {"method": "r²SCAN+rVV10", "program": "our DFT code", "energy_above_hull_meV_per_atom": 15, "magnetic_order": "none"}, "notes_on_the_results": {"notes": ["Aligned by the mean electrostatic potential, HSE06's valence-band top lies 0.29 eV below r²SCAN+rVV10's, and its conduction-band bottom 0.16 eV above r²SCAN+rVV10's, whose gap is 1.73 eV with the supercell's settings. These values leave out spin–orbit coupling, which narrows the ground state's gap by 0.20 eV. Unless it is said below, a deep level stays put while those edges move, so its depth changes by that edge's shift.", "The level (0/−1) isn't given: a further hole may well be held like the one before it, but this method can't show how deeply. At the level (−1/−2) the hole is localised on a single Te (one with 1 Ag, 1 Ga and 1 Mg neighbours). Its energy is taken from the orbital that it empties, in the distorted cell with that orbital filled, since r²SCAN would spread it out, and moves with the valence-band top from r²SCAN to HSE06. In our tests holes that spread this far over their neighbours came out 0.2 to 0.3 eV too deep in a cell of the usual size.", "At a charge of −2, its 4 nearest Te (at first 2.78 Å away) move about 0.25 Å inwards. At a charge of +2, one Te atom nearby moves 3.4 Å, into the empty site, and then has 3 Te at 2.91 to 3.00 Å. At a charge of −1 the defect has the localised hole. 39% of its orbital is on one Te, with 10% on one Ag and 9% on another Te, up to 4.5 Å away. The first Te's bond to Ga, of 2.57 Å, lengthens by 0.07 Å, its bond to Mg, of 2.74 Å, lengthens by 0.07 Å, and its bond to Ag, of 2.77 Å, lengthens by 0.01 Å. The Te moves 0.23 Å relative to those neighbours.", "These energies put the crystal 15 meV per atom above its competing phases of other formulas, which is within the functional's error, so it is taken as level with them, which narrows the chemical potentials' range or fixes them.", "The following capture's numbers are only for information, and aren't settled, since the carrier is loosely trapped, and in GaN such a one's emission came out 0.8 eV too low. At a charge of −1 the defect can capture an electron from the conduction-band bottom, which frees 1.23 eV. The atoms then move, by 4.2 amu^½ Å in mass-weighted distance, and give 0.21 eV to phonons, so the emission peaks at 1.03 eV. Of that relaxation, 0.06 eV is the correction for the cell's size, mostly for the ions' polarisation beyond it. The motion and its forces are only those within the cell. By the forces that set off that motion, the phonons' mean energy is 20 meV, and so the Huang–Rhys factor is 10. That makes the band 0.15 eV wide at half its height in the cold, and 0.25 eV at 300 K. The two states' parabolas cross 1.3 eV up, which is the classical barrier to capture without light. Any error in HSE06's gap passes into these energies.", "These further numbers aren't settled. A state at a charge of 0 isn't counted, since this method can't put a further, loosely held hole on the same footing as the trapped first one. If it is counted, then by r²SCAN+rVV10's own states, at +4, +3, +2, +1, 0, −1 and −2, without the trapped one, (+2/0) lies 0.03 eV above the valence-band top, and (0/−1) lies 0.49 eV above the valence-band top. A carrier in a wide orbital is counted from its band edge there, and moves with it from r²SCAN to HSE06. The energy of so spread a hole depends on the cell. At its one k-point, the perfect crystal's highest filled level lies 0.17 eV below the valence-band top.", "With the Fermi level at the valence-band top, Ga on Mg's site and a distant vacancy of Ga together cost 0.5 eV less, so there this vacancy may turn into such a pair. Whether a charge more positive than 0 is stable isn't known, since that turns on an energy that this method can't give.", "These numbers aren't settled, and are only for information. With the Fermi level at the valence-band top, the formation energy came out at 2.08 eV or less at a charge of 0. A bound isn't a run's energy, but that of the next charge with a weakly bound carrier added.", "With the Fermi level less than 0.63 eV below the conduction-band bottom its energy is below zero, so it would form until it had pushed the Fermi level back.", "At a charge of +2 it has in effect become Te on Mg's site beside a vacancy of Te. No barrier to that change was calculated, so a plain vacancy may persist, with other levels. Only the nearest neighbours are listed, so longer bonds may be left out."]}, "run_times": {"this_property": ["Our DFT code, r²SCAN single point, 2 runs (8 atoms): 10 s (36 k-points) and 12 s (147 k-points) on 4 vCPUs (AMD EPYC).", "Our DFT code, r²SCAN single point with band energies, 3 runs (8 atoms): from 8 s (36 k-points, bands at 3 k-points) to 14 s (36 k-points, bands at 39 k-points) on 4 vCPUs (AMD EPYC), summing to 35 s.", "Our DFT code, HSE06 single point with band energies (8 atoms, 75 k-points, bands at 2 k-points): 93 s on 16 vCPUs (AMD EPYC).", "Our DFT code, r²SCAN DFPT Γ-point phonons, permittivity and Born charges with their ground state (8 atoms, 75 k-points, 7×7×7 k-mesh for the density and further k-points of its own for the field's response): 78 s on 16 vCPUs (AMD EPYC).", "pydefect, finite-size charge corrections, 37 runs: 2 to 3 s each on 4 vCPUs, summing to 85 s.", "Its runs, timed or not, include those on the perfect crystal, and any on an element, but not those behind its hull of competing phases."]}}